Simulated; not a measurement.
{"formula": "ZrCuGa", "space_group": "P6_3/mmc", "property": "surface energy and work function", "of": {"face": "(0 0 0 1)", "terminations": ["CuGa, with Zr at 1.62 Å beneath it as cut", "Zr, with CuGa at 1.62 Å beneath it as cut"]}, "method": {"name": "r²SCAN on a slab", "program": "dft", "known_error": "In our r²SCAN tests, work functions were 0.2 eV too low on average and up to 0.7 (37 faces of 16 crystals), and five elements' mean surface energies within 21% of measurement; compounds' are untested."}, "notes": ["The surface stress is rough: in our test on one face of a metal, it went from 0.8 to 1.9 N/m with the mesh and the thickness.", "The cut breaks 19.6 Zr–Cu (2.91 Å), 19.6 Zr–Ga (2.91 Å) and 6.5 Zr–Zr (3.23 Å) bonds per nm², for the two new faces together.", "The slab's two sides differ, so its energy and stress are their means, and any pair of numbers is in the order of the terminations.", "The slab is bare and stoichiometric. A learned potential (PET-OMat) chose its cut and starting positions, from which r²SCAN relaxed it, with its middle held. A reconstruction may have been missed, and no other thickness was tried.", "The remaining notes are on the crystal's structure and ground state.", "A real form can lie above another if it is made at high pressure or temperature. DFT can also misrank two forms, as r²SCAN puts rutile above anatase, and hcp Co above bcc."], "values": {"mean_surface_energy_J_per_m2": 1.85, "work_function_eV": [4.77, 2.81], "mean_tensile_surface_stress_averaged_over_directions_N_per_m": 0.4, "outer_atoms_move_out_from_slab_middle_A": [{"Cu": -0.31, "Ga": -0.1}, {"Zr": -0.14}]}, "structure": {"cell": {"a": 4.2, "c": 6.464}, "sites": [["Zr", "2a", 0, 0, 0], ["Cu", "2c", "1/3", "2/3", 0.25], ["Ga", "2d", "1/3", "2/3", 0.75]], "relaxed_in": "r²SCAN", "starting_structure": "a calculated one from the Materials Project", "slab": {"atoms": 12, "thickness_A": 12.9, "surface_cell": {"a": 4.2, "b": 4.2, "gamma": 120.0}}}, "ground_state": {"method": "r²SCAN", "program": "dft", "energy_above_hull_meV_per_atom": 25, "magnetic_order": "none"}, "notes_on_the_results": {"notes": ["Another cut of this face gives 1.88 J/m².", "The remaining notes are on the crystal's structure and ground state.", "The crystal lies 25 meV per atom above another structure of this formula, one built by analogy with a form of ZrAuGa, in space group P-6m2."]}, "run_times": {"this_property": ["The learned potential PET-OMat, first guess at the structure, which DFT may not use (6 atoms): 7 s on 4 vCPUs (Intel Xeon).", "The learned potential PET-OMat, screening and relaxations of candidate slabs, 3 runs (at most 112 atoms): from 32 s (1 face) to 4.3 min (13 faces) on 16 vCPUs (AMD EPYC), summing to 6.0 min.", "r²SCAN relaxation in a fixed cell (30 atoms, 36 k-points, cell with vacuum, 6 steps): 5 s on one H100 GPU.", "r²SCAN relaxation in a fixed cell (12 atoms, 81 k-points, cell with vacuum, 8 steps): 31 s on 4 vCPUs (AMD EPYC 9R45).", "r²SCAN single point, 4 runs: from 8 s (6 atoms, 1,859 k-points) to 68 s (30 atoms, 78 k-points, cell with vacuum) on 4 vCPUs, summing to 2.4 min.", "r²SCAN relaxation in a fixed cell (24 atoms, 45 k-points, cell with vacuum, 5 steps): 4 s on one H100 GPU.", "r²SCAN relaxation in a fixed cell (24 atoms, 54 k-points, cell with vacuum, 5 steps): 2.5 min on 4 vCPUs (Intel Xeon Platinum 8375C).", "r²SCAN single point (24 atoms, 104 k-points, cell with vacuum): 35 s on 16 vCPUs (Intel Xeon 6975P-C).", "r²SCAN single point, 3 runs: from 53 s (6 atoms, 2,106 k-points) to 3.2 min (24 atoms, 117 k-points, cell with vacuum) on 4 vCPUs (Intel Xeon), summing to 5.3 min.", "Together these used 2.5 vCPU-hours and 9 s of an H100.", "These runs were for 4 cuts of its faces together."]}}